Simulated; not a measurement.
{"formula": "Cs3FeO3", "space_group": "P2_1/c", "property": "electric field gradients and quadrupole couplings", "method": {"name": "r²SCAN+U (U = 2.5 eV on Fe)", "program": "dft", "known_error": "In our tests on 74 crystals, none a known magnet or with a U, 83 quadrupole couplings lay typically 10% from the measured ones, but small ones can be far off, and in four salts with nearly degenerate d orbitals Fe's Mössbauer splittings were mostly 1.6 to 3 times too large."}, "notes": ["The gradients are for atoms at rest. Vzz is the tensor's principal value of largest size. A coupling is the size of eQVzz/h, for the isotope's tabulated quadrupole moment Q (Stone, IAEA, INDC(NDS)-0833, 2021). A site's number counts its element's sites in the structure's order.", "The gradients are those of the magnetic state, whose order, uneven filling of the orbitals or slight distortion can give a site a gradient or an asymmetry that the structure's symmetry forbids. Where it makes a site's atoms differ, the largest is given. An NQR line leaves out the hyperfine field of that order, which would split it.", "The remaining notes are on the crystal's structure and ground state.", "In our tests on oxides, the gap in r²SCAN with a U missed measured ones by 0.5 eV on average, and was about as often too wide as too narrow.", "r²SCAN+U can choose the wrong magnetic order, or give one to a crystal that really has none."], "caution": "Some of these results are doubtful; see the notes after them.", "values": {"sites": {"Cs1": {"Vzz_1e21_V_per_m2": 14.8, "asymmetry": 0.72, "isotope": "133Cs", "quadrupole_coupling_size_MHz": 1.22, "highest_NQR_line_MHz": 0.248}, "Cs2": {"Vzz_1e21_V_per_m2": 13.0, "asymmetry": 0.81, "isotope": "133Cs", "quadrupole_coupling_size_MHz": 1.08, "highest_NQR_line_MHz": 0.214}, "Cs3": {"Vzz_1e21_V_per_m2": -5.77, "asymmetry": 0.62, "isotope": "133Cs", "quadrupole_coupling_size_MHz": 0.478, "highest_NQR_line_MHz": 0.098}, "Fe": {"Vzz_1e21_V_per_m2": 8.25, "asymmetry": 0.25}, "O1": {"Vzz_1e21_V_per_m2": 2.69, "asymmetry": 0.98, "isotope": "17O", "quadrupole_coupling_size_MHz": 1.67, "highest_NQR_line_MHz": 0.442}, "O2": {"Vzz_1e21_V_per_m2": -2.73, "asymmetry": 0.69, "Vzz_axis": "at 90° to its shortest bond (to Fe)", "isotope": "17O", "quadrupole_coupling_size_MHz": 1.69, "highest_NQR_line_MHz": 0.471}, "O3": {"Vzz_1e21_V_per_m2": 2.42, "asymmetry": 0.14, "Vzz_axis": "towards a neighbouring Fe", "isotope": "17O", "quadrupole_coupling_size_MHz": 1.5, "highest_NQR_line_MHz": 0.447}}}, "structure": {"cell": {"a": 7.324, "b": 12.147, "c": 7.795, "beta": 105.61}, "sites": [["Cs", "4e", 0.0276, 0.2459, 0.3909], ["Cs", "4e", 0.334, 0.0082, 0.6312], ["Cs", "4e", 0.4475, 0.7072, 0.5013], ["Fe", "4e", 0.1584, 0.0103, 0.1433], ["O", "4e", 0.1142, 0.5318, 0.3924], ["O", "4e", 0.2613, 0.6073, 0.7924], ["O", "4e", 0.2982, 0.1382, 0.2168]], "relaxed_in": "r²SCAN+U (U = 2.5 eV on Fe)", "starting_structure": "a calculated one from the Materials Project"}, "ground_state": {"method": "r²SCAN+U", "program": "dft", "energy_above_hull_meV_per_atom": 0, "magnetic_order": "antiferromagnetic"}, "notes_on_the_results": {"notes": ["By Löwdin's projections, O1's p orbital along the axis of Vzz holds 1.67 electrons, and the two across it 1.71 each on average; O2's p orbital along the axis of Vzz holds 1.69 electrons, and the two across it 1.66 each on average; O3's p orbital along the axis of Vzz holds 1.64 electrons, and the two across it 1.68 each on average. These counts move charge from anions to cations, so they compare only between sites with like neighbours, and to about 0.03 electron. In our tests an imbalance of under 0.2 electron followed the gradient poorly.", "Where the asymmetry is near 1, Vzz's sign and axis say little."]}, "run_times": {"this_property": ["r²SCAN+U single point with electric field gradients (28 atoms, 60 k-points, spin-polarised): 1.7 min on 16 vCPUs (AMD EPYC).", "r²SCAN+U single point (28 atoms, 60 k-points, spin-polarised): 3.3 min on 16 vCPUs (AMD EPYC).", "Together these used 80 vCPU-minutes."]}}